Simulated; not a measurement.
{"formula": "Ba3Ir2O9", "space_group": "R-3c", "property": "band gap and magnetic moments under pressure", "method": {"name": "r²SCAN, from cells of slightly less and more volume with the shape and atoms relaxed, at 0 K", "program": "dft", "known_error": "In our tests of r²SCAN on nine mostly stiff crystals without moments, the gap's dE/d ln V was on average 1.0 eV from the measured one and its dE/dP 7 meV per GPa, though a soft crystal's error per GPa can be many times that, and those tests say nothing of a magnet's slopes."}, "notes": ["The slopes leave out spin–orbit coupling, which can change them.", "The remaining notes are on the crystal's structure and ground state.", "With spin–orbit coupling a gap in r²SCAN is usually too narrow, so it needn't be nearer the real one than the gap without.", "The magnetic orders were compared without spin–orbit coupling, which is strong on Ir, and can change which is lowest.", "r²SCAN can choose the wrong magnetic order, or give one to a crystal that really has none."], "caution": "The crystal's structure or ground state is in some doubt; see the notes after the results.", "values": {"gap_slope_with_pressure_meV_per_GPa": -13.2, "gap_slope_with_log_volume_eV": 1.02, "least_direct_gap_slope_with_log_volume_eV": 1.02, "log_moment_slope_with_log_volume": 0.23, "hydrostatic_bulk_modulus_GPa": 77.3}, "structure": {"cell": {"a": 10.042, "c": 14.025}, "sites": [["Ba", "18e", 0.3361, 0, 0.25], ["Ir", "12c", 0, 0, 0.1498], ["O", "18e", 0.852, 0, 0.25], ["O", "36f", 0.0013, 0.1635, 0.4127]], "relaxed_in": "r²SCAN", "starting_structure": "a calculated one from the Alexandria database"}, "ground_state": {"method": "r²SCAN", "program": "dft", "energy_above_hull_meV_per_atom": 0, "band_gap_eV": 1.14, "band_gap_with_spin_orbit_eV": 0.93, "magnetic_order": "antiferromagnetic"}, "notes_on_the_results": {"notes": ["With 2% less and more volume (steps of 0.02 in ln V), and the shape and atoms relaxed, in the same magnetic order, the pressure changes by +1.65 and −1.44 GPa, which is a bulk modulus of 77.3 GPa. Each 1% of volume changes a by 0.26% and c by 0.49%.", "The r²SCAN gap changes by −21 meV when squeezed and by +20 meV when stretched, so dE/d ln V is 1.02 eV and dE/dP is −13.2 meV per GPa.", "The gap stays direct, so the least direct gap has nearly the same slope.", "The integral of the spin density's size, which is 0.39 μB per atom, changes by −0.47% when squeezed and by +0.44% when stretched, so d ln m/d ln V is 0.23.", "The remaining notes are on the crystal's structure and ground state.", "Without a U, the gap in r²SCAN of a compound with moments on an open d shell can be several times too narrow."]}, "run_times": {"this_property": ["r²SCAN relaxation in a fixed cell, 7 runs (28 atoms, 108 k-points, spin-polarised): from 27 s (1 step) to 57 s (5 steps) on 16 vCPUs (AMD EPYC), summing to 4.8 min.", "r²SCAN single point with band energies, 3 runs (28 atoms, 108 k-points, bands at 24 k-points, spin-polarised): 33 to 37 s each on 16 vCPUs (AMD EPYC), summing to 1.8 min.", "Together these used 1.8 vCPU-hours."]}}